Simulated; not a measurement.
{"formula": "Gd3Ni8Al", "space_group": "P6_3/mmc", "property": "magnetic ground state among collinear orders", "method": {"name": "r²SCAN", "program": "dft", "known_error": "On metals of V to Ni other than oxides and halides in our tests, it told rightly whether a magnet has a net moment or is an antiferromagnet in 82 of 96, made strong magnets' net moments 14% too large on average, and gave moments to 13 of 22 that have no magnetic order. Its competing phases and elements may have used any of our builds. Put on one zero, their energies agreed within 0.13 meV per atom in nine of ten, but about one magnetic run in fifty ended in another state."}, "notes": ["The moments are spins alone, and a site's is that within a sphere whose radius is about 0.4 of its atom's shortest bond.", "A label such as Gd1 counts that element's sites, in the structure's order.", "The polarisation is averaged over about 0.1 eV.", "In our tests r²SCAN made most magnetic metals' net moments too large, a few by over half. A weak moment can be several times too large, and even a large one may not be real."], "caution": "Some of these results are doubtful; see the notes after them.", "structure": {"cell": {"a": 5.047, "c": 15.99}, "sites": [["Gd", "2c", "1/3", "2/3", 0.25], ["Gd", "4f", "1/3", "2/3", 0.0461], ["Ni", "2b", 0, 0, 0.25], ["Ni", "2d", "1/3", "2/3", 0.75], ["Ni", "12k", 0.1685, 0.337, 0.6267], ["Al", "2a", 0, 0, 0]], "relaxed_in": "r²SCAN", "starting_structure": "a calculated one from the Open Quantum Materials Database"}, "values": {"magnetic_order": "ferrimagnetic", "kind_of_order_is_decided_in_this_method": false, "net_moment_μB_per_formula_unit": 20.94, "magnetisation_T": 1.38, "site_moments_μB": {"Gd1": 7.11, "Gd2": 7.1, "Ni1": -0.32, "Ni2": -0.17, "Ni3": -0.16}, "spin_polarisation_at_fermi_level_percent": 47, "list_of_orders": [{"order": "the ground state's order (spins opposed in none of the Gd1–Gd2 pairs at 3.26 Å, none of the Gd2–Gd2 pairs at 3.27 Å, none of the Gd1–Gd2 pairs at 5.56 Å and all of the Gd1–Ni1 pairs at 2.91 Å)", "energy_meV_per_magnetic_atom": 0}, {"order": "spins opposed in none of the Gd1–Gd2 pairs at 3.26 Å, all of the Gd2–Gd2 pairs at 3.27 Å, all of the Gd1–Gd2 pairs at 5.56 Å and all of the Gd1–Ni1 pairs at 2.91 Å", "energy_meV_per_magnetic_atom": 2.6}, {"order": "spins opposed in 1/4 of the Gd1–Gd2 pairs at 3.26 Å, half of the Gd2–Gd2 pairs at 3.27 Å, 3/4 of the Gd1–Gd2 pairs at 5.56 Å and all of the Gd1–Ni1 pairs at 2.91 Å", "energy_meV_per_magnetic_atom": 6.4}]}, "ground_state": {"method": "r²SCAN", "program": "dft", "energy_above_hull_meV_per_atom": 49}, "notes_on_the_results": {"notes": ["By their coarse meshes of k-points, the list's energies can be several meV off.", "The magnetic order is undecided, since the lowest states are too close to rank with confidence. One of them has opposed spins and no net moment, and the values are for another.", "This is the lowest state found from 51 collinear starts. The list's distances and energies, per Gd, are from rougher runs with fewer k-points, on the structure relaxed from parallel spins. Some spins of a parallel start turned over by themselves, so there is no relaxed parallel state to compare with. The list leaves out further states, from +7.0 up."]}}